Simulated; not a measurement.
{"formula": "Ti2MoC2", "space_group": "C2/m", "property": "orbital make-up of the electronic states", "method": {"name": "r²SCAN, with Löwdin's projections of the states", "program": "our DFT code", "known_error": "In our tests on 61 crystals, our DFT code and VASP agreed within 0.05 eV on a centre and 1 point on a share nine times in ten, but another choice of orbitals often changes a share by 10 to 60% of itself, and typically moves a centre by 0.1 eV, or by 0.3 for an early metal's d and 0.7 for a metal's p."}, "notes": ["Our DFT code projects the states on free atoms' orbitals, made orthogonal by Löwdin's method, and our own script averages over energy, so counts and shares are approximate.", "A shell's centre is the mean energy of the middle 80% of its filled states, over all its element's atoms, and its marks are the means around their 10% and 90% points. Its count includes its share of the bonds, so a formally empty shell has one too.", "Energies are from the Fermi level, and states are counted down to −17 eV. A shell may have gaps between its marks, so its centre is a mean and needn't be a level. Weight in a distant band can pull a mark far out, and the centre too.", "Densities of states are of both spins, and are converged to about 5%, except beside narrow peaks and in dips. Those at the Fermi level are averaged over about 0.1 eV, so beside a steep edge they take in its tail.", "The rest of the states lies in shells that aren't named, such as most elements' outer s, or in no orbital, as between the atoms. Most metals' empty p shells aren't projected on, so their neighbours' counts and shares take in part of that weight."], "values": {"filled_shells": {"Ti 3d": {"electrons_per_atom": 2.8, "centre_eV": -2.76, "lower_mark_eV": null, "upper_mark_eV": -0.5}, "Mo 4d": {"electrons_per_atom": 5.1, "centre_eV": -2.81, "lower_mark_eV": -6.9, "upper_mark_eV": -0.5}, "C 2p": {"electrons_per_atom": 3.3, "centre_eV": -3.86, "lower_mark_eV": -5.6, "upper_mark_eV": -2.0}}, "states_at_the_fermi_level_per_eV_per_atom": 0.51, "mean_states_per_eV_per_atom_in_ranges_from_the_fermi_level": {"−1.5 to 0 eV": 0.5, "−0.3 to 0 eV": 0.47, "0 to 0.3 eV": 0.53, "0 to 1.5 eV": 0.47}, "shares_at_the_fermi_level_percent": {"Ti 3d": 45, "Mo 4d": 42, "C 2p": 7, "the rest": 5}, "states_at_the_fermi_level_per_eV_per_atom_of_its_element": {"Ti 3d": 0.58, "Mo 4d": 1.09, "C 2p": 0.093}}, "structure": {"cell": {"a": 9.547, "b": 4.356, "c": 6.036, "beta": 109.54}, "sites": [["Ti", "4i", 0.0064, 0, 0.2423], ["Ti", "4i", 0.3356, 0, 0.9222], ["Mo", "4i", 0.3424, 0, 0.4125], ["C", "4i", 0.1661, 0, 0.0844], ["C", "4i", 0.4996, 0, 0.2508]], "relaxed_in": "r²SCAN", "starting_structure": "a calculated one from the Alexandria database"}, "ground_state": {"method": "r²SCAN", "program": "our DFT code", "energy_above_hull_meV_per_atom": 126, "magnetic_order": "none"}, "notes_on_the_results": {"notes": ["Part of Ti 3d lies far down, among the s bands, which pull its lower mark down to −7.5 eV, so that isn't given as a value.", "Within 1.5 eV of the Fermi level the density of states, per eV and atom and averaged over about 0.1 eV, is highest (0.60) at −1.45 eV. Within 1.5 eV of the Fermi level it is lowest (0.32) at +0.65 eV."]}, "run_times": {"this_property": ["Our DFT code, r²SCAN single point with density of states (10 atoms, 486 k-points, 3,468-point k-mesh for the density of states): 35 s on 16 vCPUs (AMD EPYC)."]}}